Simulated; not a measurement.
{"formula": "CuI", "space_group": "P6_3mc", "property": "surface energy and band edges", "of": {"face": "(1 0 -1 1)", "terminations": ["Cu, with I at 0.66 Å beneath it as cut", "Cu, with I at 1.49 Å beneath it as cut"]}, "method": {"name": "r²SCAN+rVV10 on a slab", "program": "dft"}, "notes": ["The cut breaks 9.1 Cu–I (2.58 to 2.59 Å) bonds per nm², for the two new faces together.", "The slab's two sides differ, so its energy and stress are their means, and any pair of numbers is in the order of the terminations.", "The slab is bare and stoichiometric. A learned potential (PET-OMat) chose its cut.", "The values leave out spin–orbit coupling.", "The remaining notes are on the crystal's structure and ground state.", "r²SCAN binds monovalent Cu in halides too weakly against divalent Cu and the metal, by 0.3 to 0.5 eV for each Cu atom in our tests against measurement. So it makes the real CuCl, CuBr and CuI unstable, and halides with less Cu too stable.", "r²SCAN+rVV10 puts Cu's and Ag's filled d levels too high, so such a compound's gap is typically 1 to 2 eV too narrow, and can close.", "With spin–orbit coupling a gap in r²SCAN+rVV10 is usually too narrow, so it needn't be nearer the real one than the gap without."], "caution": "Some of these results are doubtful; see the notes after them.", "structure": {"cell": {"a": 4.212, "c": 6.958}, "sites": [["Cu", "2b", "1/3", "2/3", 0], ["I", "2b", "1/3", "2/3", 0.3711]], "relaxed_in": "r²SCAN+rVV10", "starting_structure": "a calculated one from the Materials Project", "slab": {"atoms": 28, "thickness_A": 22.6, "surface_cell": {"a": 4.21, "b": 8.13, "gamma": 75.0}}}, "values": {"mean_surface_energy_J_per_m2": null, "ionisation_energy_eV": null, "electron_affinity_eV": null}, "ground_state": {"method": "r²SCAN+rVV10", "program": "dft", "energy_above_hull_meV_per_atom": 28, "magnetic_order": "none"}, "notes_on_the_results": {"notes": ["As cut, the slab has an electric field inside, from a polar cut or from charge that passes between its sides, and it wasn't relaxed. Another termination of this face needn't have one. Such a field tilts a slab's levels, and makes its energy depend on its thickness. So its figures are unreliable, and none is given as a value.", "The remaining notes are on the crystal's structure and ground state.", "Another structure of this formula, one from the Materials Project in space group P3m1, lies 14 meV per atom below the crystal."], "on_the_method": {"known_error": "None applies, since it gives no value."}}, "run_times": {"this_property": ["The learned potential PET-OMat, first guess at the structure, which DFT may not use (4 atoms): 15 s on 4 vCPUs (AMD EPYC).", "The learned potential PET-OMat, screening and relaxations of candidate slabs, 4 runs (at most 128 atoms): from 24 s (1 face) to 3.5 min (12 faces) on 16 vCPUs (AMD EPYC), summing to 6.8 min.", "r²SCAN+rVV10 relaxation in a fixed cell, 7 runs (cell with vacuum): from 14 s (16 atoms, 12 k-points, 5 steps) to 57 s (48 atoms, 6 k-points, 6 steps) on 16 vCPUs (AMD EPYC), summing to 3.7 min.", "r²SCAN+rVV10 single point, 12 runs: from 8 s (4 atoms, 108 k-points) to 1.8 min (4 atoms, 1,911 k-points) on 4 vCPUs (AMD EPYC), summing to 6.1 min.", "r²SCAN+rVV10 single point, 9 runs: from 19 s (40 atoms, 9 k-points, cell with vacuum) to 3.9 min (56 atoms, 52 k-points, cell with vacuum) on 16 vCPUs (AMD EPYC), summing to 9.9 min.", "r²SCAN+rVV10 single point with band energies, 3 runs (cell with vacuum): from 45 s (24 atoms, 15 k-points, bands at 26 k-points) to 93 s (48 atoms, 6 k-points, bands at 14 k-points) on 16 vCPUs (AMD EPYC), summing to 3.2 min.", "r²SCAN+rVV10 single point with band energies, 2 runs (4 atoms, bands at 1 k-point): 4 s (75 k-points) and 6 s (144 k-points) on 4 vCPUs (AMD EPYC).", "HSE06 single point (4 atoms, 144 k-points): 13 s on 16 vCPUs (AMD EPYC).", "HSE06 single point, 3 runs (cell with vacuum): from 28 s (16 atoms, 6 k-points) to 91 s (32 atoms, 4 k-points) on 16 vCPUs (AMD EPYC), summing to 2.8 min.", "Together these used 7.5 vCPU-hours.", "These runs were for 6 cuts of its faces together."]}}